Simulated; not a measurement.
{"formula": "Sr3Pd8Au", "space_group": "R-3m", "property": "optical response and colour of a metal", "method": {"name": "r²SCAN", "program": "dft", "known_error": "In our tests on 21 metals, its reflectance near 633 nm missed the measured one by 4 percentage points in the median, but by 19 to 28 in copper, TiN and AuAl₂, and in an earlier test by 38 in VN."}, "notes": ["The spectrum is that of independent particles, without local fields or spin–orbit coupling. The free electrons' damping isn't calculated, but taken as 0.1 eV. The transitions between bands are smeared by 0.1 eV, and their lifetimes, which would smooth peaks and dips, are left out.", "A reflectance is a flat surface's at normal incidence, and the colour is that of its mirror reflection in daylight. They and ε are means over polarisations. The film is free-standing and has that mean ε, and the sunlight is AM1.5G. The sphere is far smaller than the wavelength, and a value for a range is a mean over photon energy.", "The lowest plasmon is taken as the first energy at which ε₁ rises through zero with an ε₂ under 2, or under 5 if that zero is sharp. The strongest peak of energy loss can lie far higher. Over 8 eV ε₁ often grazes zero, so the plasmon can be many eV wide, and another zero could have counted. Its energy hasn't been tested against measurement."], "values": {"unscreened_plasma_energy_of_free_electrons_eV": 2.67, "least_unscreened_plasma_energy_over_polarisations_eV": 1.97, "polarisation_of_plasmon_and_onset": "across c", "lowest_plasmon_eV": 8.94, "interband_onset_eV": null, "reflectance_percent": {"450 nm": 51, "550 nm": 54, "633 nm": 57, "650 nm": 57}, "permittivity_at_633_nm": {"ε1": -3.6, "ε2": 20}, "interband_ε2": {"0.5 eV": 30, "0.75 eV": 36, "1 eV": 38, "1.25 eV": 36, "1.5 eV": 25, "2 eV": 19, "3 eV": 9.5, "5 eV": 4.7}, "plasmonic_quality_−ε1/ε2_at_633_nm": 0.18, "colour_CIELAB": {"L*": 79, "a*": 1, "b*": 3, "C*": 3}, "sunlight_absorbed_by_an_opaque_piece_percent": 43, "daylight_through_a_10_nm_film_percent": 26, "width_of_hyperbolic_range_eV": 0.0, "absorption_of_a_small_sphere_in_water_um2_per_um3": {"400 to 700 nm": 19, "700 to 1350 nm": 5.3}, "mean_interband_ε2_from_800_to_2500_nm": 33}, "structure": {"cell": {"a": 5.491, "c": 27.054}, "sites": [["Sr", "3a", 0, 0, 0], ["Sr", "6c", 0, 0, 0.1384], ["Pd", "6c", 0, 0, 0.3326], ["Pd", "18h", 0.1658, 0.8342, 0.2506], ["Au", "3b", 0, 0, 0.5]], "relaxed_in": "r²SCAN", "starting_structure": "a guess, made by putting other elements into another crystal's structure, and relaxing or resizing it with learned potentials"}, "ground_state": {"method": "r²SCAN", "program": "dft", "energy_above_hull_meV_per_atom": 0, "magnetic_order": "none"}, "notes_on_the_results": {"notes": ["The free electrons' plasma energy is 2.67 eV (3.0 across c and 2.0 along c). The plasmon is given for light polarised across c, where the crystal conducts best. That polarisation's ε₁ first rises through zero at 0.57 eV, but with an ε₂ of 35 that is too damped to count as a plasmon. The lowest zero that is sharp, or has little loss, is the plasmon at 8.94 eV.", "Up to 8 eV, the mean ε₂ of the transitions between bands has a local peak of 38 at 1.1 eV. For light polarised across c, the ε₂ of the transitions between bands is already over 1 at 0.3 eV, the lowest energy that is looked at, so no onset is given. A clear window, in which it stays under 1 just above the plasmon, is looked for only where the plasmon lies under 5 eV.", "At 633 nm, depending on the polarisation, it reflects 55% across c and 61% along c, a contrast of 6 points.", "The absorption of a small sphere of it in water has no strong, clear peak between 0.5 and 5 eV, but rises to 91 μm² per μm³ by 5 eV. The sphere's plasmon needs ε₁ near −3.5 and a small ε₂.", "From 0.88 eV to 1.27 eV, ε₁ is negative for one polarisation and positive for another, and that is the widest of several such stretches. But to count as hyperbolic it has to be larger in size than ε₂ in both, and no such range is 0.05 eV wide. Within that stretch it comes nearest at 1.16 eV, where ε is −8.4 + 26i across c and 30 + 68i along c."]}, "run_times": {"this_property": ["r²SCAN single point with independent-particle optics (12 atoms, 256 k-points, 220 bands, k·p interpolation between the k-points): 2.9 min on 4 vCPUs (AMD EPYC)."]}}